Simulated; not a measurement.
{"formula": "Ca3Pd4", "space_group": "R-3", "property": "relaxed structure and formation energy", "method": {"name": "r²SCAN", "program": "dft", "known_error": "On alloys and other crystals with few anions or none in our tests, it missed measured formation enthalpies by 0.05 eV per atom and volumes by 1.5% on average. Its competing phases and elements may have used any of our builds. Put on one zero, their energies agreed within 0.13 meV per atom in nine of ten, but about one magnetic run in fifty ended in another state."}, "notes": ["A learned potential took the relaxation's first steps, and DFT finished it. No distortion of lower symmetry was looked for, except any that an order of spins or orbitals brings, so the crystal may be unstable against one.", "The hull is built from a list of measured and predicted phases of these elements, in the same method. Most of those were relaxed by a learned potential and then loosely by DFT, which in a few left the potential's cell as it was.", "In our tests the cohesive energies of 22 transition metals missed by 0.4 eV per atom on average, and a compound carries its elements' errors in proportion.", "The states at the Fermi level are averaged over about 0.1 eV.", "A label such as Pd1 counts that element's sites, in the structure's order.", "The formation energy is relative to fcc Ca and fcc Pd (ferromagnetic in r²SCAN, unlike the real metal; the moments lower that metal by about 10 meV per Pd atom).", "Our list of phases has no other structure of this formula, so none was compared."], "structure": {"cell": {"a": 13.177, "c": 5.759}, "sites": [["Ca", "18f", 0.0427, 0.2098, 0.2346], ["Pd", "3a", 0, 0, 0], ["Pd", "3b", 0, 0, 0.5], ["Pd", "18f", 0.0528, 0.2719, 0.7197]], "relaxed_in": "r²SCAN", "before_relaxation": {"source": "a guess, made by putting other elements into another crystal's structure, and relaxing or resizing it with learned potentials", "space_group": "R-3", "cell": {"a": 13.225, "c": 5.726}, "sites": [["Ca", "18f", 0.0431, 0.2107, 0.2343], ["Pd", "3a", 0, 0, 0], ["Pd", "3b", 0, 0, 0.5], ["Pd", "18f", 0.0532, 0.272, 0.7215]]}}, "values": {"formation_energy_eV_per_atom": -0.62, "energy_above_hull_meV_per_atom": 70, "cohesive_energy_eV_per_atom": 3.86, "band_gap_eV": 0.0, "states_at_fermi_level_per_eV_per_atom": 0.41, "unenhanced_sommerfeld_coefficient_mJ_per_K2_per_mol_of_atoms": 0.97, "density_g_per_cm3": 6.28, "volume_Å3_per_atom": 20.62, "magnetic_order": "none", "dimensions_of_bonding": 3, "is_polar": false, "nearest_neighbours_Å": {"Ca–Pd": 2.86, "Pd–Pd": 2.88}, "neighbours": {"Ca": "9 Pd at 2.86 to 3.30 Å and 1 Ca at 3.45 Å", "Pd1": "6 Ca at 2.87 Å and 2 Pd at 2.88 Å", "Pd2": "8 Pd (2 at 2.88 and 6 at 3.53 Å) and 6 Ca at 2.96 Å", "Pd3": "7 Ca at 2.86 to 3.30 Å and 4 Pd (1 at 2.91, 2 at 2.97 and 1 at 3.53 Å)"}, "lowest_mixture_of_other_formulas": [{"formula": "CaPd", "space_group": "Cmcm", "share_of_atoms": 0.571, "formation_energy_eV_per_atom": -0.67, "structure_is_by_analogy": true}, {"formula": "CaPd2", "space_group": "Fd-3m", "share_of_atoms": 0.429, "formation_energy_eV_per_atom": -0.716, "structure_is_from": "the Materials Project"}], "energy_above_that_mixture_meV_per_atom": 70}, "notes_on_the_results": {"notes": ["The relaxed crystal is itself among the listed phases, one built by analogy with a form of Yb₃Pd₄.", "No lower state came from starting with parallel spins."]}, "run_times": {"relaxation_and_ground_state": ["The learned potential PET-MAD, first guess at the structure, which DFT may not use (14 atoms): 10 s on 4 vCPUs (AMD EPYC).", "r²SCAN single point, 2 runs (14 atoms): 24 s (36 k-points, spin-polarised) and 29 s (128 k-points, light settings) on 4 vCPUs (Intel Xeon).", "r²SCAN single point, 3 runs (14 atoms): from 6 s to 14 s (both of those: 128 k-points, spin-polarised, light settings) on 16 vCPUs, summing to 27 s.", "r²SCAN relaxation (14 atoms, 135 k-points, 4 steps): 12 s on 16 vCPUs (Intel Xeon).", "r²SCAN single point with band energies (14 atoms, 175 k-points, bands at 154 k-points): 21 s on 16 vCPUs (Intel Xeon).", "Together these used 20 vCPU-minutes."]}}